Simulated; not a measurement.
{"formula": "CoMnTe", "space_group": "F-43m", "property": "magnetic ground state among collinear orders", "method": {"name": "r²SCAN", "program": "dft", "known_error": "On metals of V to Ni other than oxides and halides in our tests, it told rightly whether a magnet has a net moment or is an antiferromagnet in 82 of 96, made strong magnets' net moments 14% too large on average, and gave moments to 13 of 22 that have no magnetic order. Its competing phases and elements may have used any of our builds. Put on one zero, their energies agreed within 0.13 meV per atom in nine of ten, but about one magnetic run in fifty ended in another state."}, "notes": ["The moments are spins alone, and a site's is that within a sphere whose radius is about 0.4 of its atom's shortest bond.", "The values with spin–orbit coupling rest on a further run, with no atom moved and the spins started along c. All the others leave it out.", "The polarisation is averaged over about 0.1 eV.", "r²SCAN can give a metal moments that are too large, or that the real one lacks, and can choose the wrong order.", "r²SCAN's large moments on Mn made several metals' volumes over 5% too large in our tests.", "r²SCAN puts the magnetic metals Cr, Fe and Co too low in energy beside many of their compounds, so this crystal's energy above the hull may be too high."], "caution": "Some of these results are doubtful; see the notes after them.", "values": {"magnetic_order": "ferromagnetic", "kind_of_order_is_decided_in_this_method": true, "net_moment_μB_per_formula_unit": 4.0, "magnetisation_T": 0.93, "site_moments_μB": {"Co": 0.17, "Mn": 3.75}, "spin_polarisation_at_fermi_level_percent": 100, "whole_band_gap_of_the_insulating_spin_eV": 1.23, "with_spin_orbit": {"sizes_of_spin_moments_μB": {"Co": 0.18, "Mn": 3.75}, "net_spin_moment_μB_per_formula_unit": 4.0}, "without_it_on_the_same_k_points": {"sizes_of_spin_moments_μB": {"Co": 0.18, "Mn": 3.75}, "net_spin_moment_μB_per_formula_unit": 4.0}, "list_of_orders": [{"order": "parallel spins", "energy_meV_per_magnetic_atom": 0}, {"order": "spins opposed in 1/4 of the Mn–Mn pairs at 4.13 Å and half at 5.84 Å", "energy_meV_per_magnetic_atom": 33}, {"order": "spins opposed in half of the Mn–Mn pairs at 4.13 Å and all at 5.84 Å", "energy_meV_per_magnetic_atom": 125}, {"order": "spins opposed in 2/3 of the Mn–Mn pairs at 4.13 Å and 1/3 at 5.84 Å", "energy_meV_per_magnetic_atom": 143}]}, "structure": {"cell": {"a": 5.845}, "sites": [["Co", "4a", 0, 0, 0], ["Mn", "4c", 0.25, 0.25, 0.25], ["Te", "4d", 0.75, 0.75, 0.75]], "relaxed_in": "r²SCAN", "starting_structure": "a calculated one from the Materials Project"}, "ground_state": {"method": "r²SCAN", "program": "dft", "energy_above_hull_meV_per_atom": 257}, "notes_on_the_results": {"notes": ["By their coarse meshes of k-points, the list's energies can be several meV off.", "The pairs that Te bridges at over 140° are Mn–Te–Mn at 5.85 Å (180°).", "This is the lowest state found from ten collinear starts. The list's distances and energies, per Mn, are from rougher runs with fewer k-points, on the structure relaxed from parallel spins. With the two compared states relaxed and with the full k-points, the best other state lies 34 meV per Mn higher. The best other state turns over less often than the simplest orders do, as with two layers up and two down, or unevenly, as with one spin in four. Against parallel spins, the lowest of the simplest lies at +113 meV per Mn with the full k-points. The list leaves out further states, from +154 up.", "It is a half-metal, with its gap in the minority spin."]}}